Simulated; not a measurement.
{"formula": "C6H14N8O4", "space_group": "P2_1/c", "property": "orbital make-up of the electronic states", "method": {"name": "r²SCAN+rVV10, with Löwdin's projections of the states", "program": "our DFT code", "known_error": "In our tests on 61 crystals, our DFT code and VASP agreed within 0.05 eV on a centre and 1 point on a share nine times in ten, but another choice of orbitals often changes a share by 10 to 60% of itself, and typically moves a centre by 0.1 eV, or by 0.3 for an early metal's d and 0.7 for a metal's p."}, "notes": ["Our DFT code projects the states on free atoms' orbitals, made orthogonal by Löwdin's method, and our own script averages over energy, so counts and shares are approximate.", "A shell's centre is the mean energy of the middle 80% of its filled states, over all its element's atoms, and its marks are the means around their 10% and 90% points. Its count includes its share of the bonds, so a formally empty shell has one too.", "Energies are from the valence-band top, and states are counted down to −12 eV. A shell may have gaps between its marks, so its centre is a mean and needn't be a level. Weight in a distant band can pull a mark far out, and the centre too.", "The shares of the highest filled and the lowest empty state are means over any states that are degenerate with them. Those within 0.3 eV can differ, since a flatter band nearby can outweigh that state.", "The rest of the states lies in shells that aren't named, such as most elements' outer s, or in no orbital, as between the atoms.", "The remaining notes are on the crystal's structure and ground state.", "In a crystal of molecules, the gap in r²SCAN+rVV10 was typically 35 to 45% narrower than by G₀W₀ in our tests."], "caution": "Some of these results are doubtful; see the notes after them.", "structure": {"cell": {"a": 3.693, "b": 11.872, "c": 12.836, "beta": 107.19}, "sites": [["C", "4e", 0.042, 0.0769, 0.4665], ["C", "4e", 0.0561, 0.5417, 0.9356], ["C", "4e", 0.2642, 0.1158, 0.1556], ["H", "4e", 0.0233, 0.2651, 0.1758], ["H", "4e", 0.1327, 0.1745, 0.2903], ["H", "4e", 0.2106, 0.2158, 0.0205], ["H", "4e", 0.3035, 0.5093, 0.7693], ["H", "4e", 0.264, 0.1031, 0.8043], ["H", "4e", 0.3779, 0.0793, 0.0144], ["H", "4e", 0.3012, 0.6287, 0.6202], ["O", "4e", 0.0944, 0.1694, 0.4265], ["O", "4e", 0.1271, 0.9077, 0.358], ["N", "4e", 0.1427, 0.1921, 0.2129], ["N", "4e", 0.2694, 0.1372, 0.0547], ["N", "4e", 0.3839, 0.4838, 0.7026], ["N", "4e", 0.5034, 0.5675, 0.6427]], "relaxed_in": "r²SCAN+rVV10", "starting_structure": "a measured one from the Crystallography Open Database"}, "values": {"filled_shells": {"C 2p": {"electrons_per_atom": 2.1, "centre_eV": -6.56, "lower_mark_eV": -10.1, "upper_mark_eV": -2.2}, "H 1s": {"electrons_per_atom": 0.5, "centre_eV": -8.64, "lower_mark_eV": -11.3, "upper_mark_eV": -5.1}, "O 2p": {"electrons_per_atom": 4.7, "centre_eV": -4.23, "lower_mark_eV": -8.1, "upper_mark_eV": -0.7}, "N 2p": {"electrons_per_atom": 4.0, "centre_eV": -6.16, "lower_mark_eV": -10.6, "upper_mark_eV": -1.7}}, "shares_within_0.3_eV_of_the_valence_band_top_percent": {"O 2p": 65, "C 2p": 24, "N 2p": 5, "H 1s": 2, "the rest": 4}, "shares_within_0.3_eV_of_the_conduction_band_bottom_percent": {"C 2p": 66, "O 2p": 29, "H 1s": 1, "N 2p": 1, "the rest": 4}, "shares_of_the_highest_filled_state_percent": {"O 2p": 66, "C 2p": 24, "N 2p": 7, "H 1s": 1, "the rest": 3}, "shares_of_the_lowest_empty_state_percent": {"C 2p": 66, "O 2p": 28, "H 1s": 1, "N 2p": 1, "the rest": 4}}, "ground_state": {"method": "r²SCAN+rVV10", "program": "our DFT code", "energy_above_hull_meV_per_atom": 181, "magnetic_order": "none"}, "notes_on_the_results": {"notes": ["What a shell has below the lowest energy that is counted, as in the 2s bands of N, O and F, is left out, so its count can be short. That limit may run through a band here, so the marks and centres of C 2p, H 1s and N 2p may depend on it.", "The remaining notes are on the crystal's structure and ground state.", "Its volume ends 7% smaller and its cell's a ends 10% shorter than in the measured structure from which it began. The calculation leaves out thermal and zero-point expansion."]}, "run_times": {"this_property": ["Our DFT code, r²SCAN+rVV10 single point with density of states (64 atoms, 63 k-points, 375-point k-mesh for the density of states): 61 s on 16 vCPUs (AMD EPYC)."]}}